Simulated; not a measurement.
{"formula": "HgCd3S4", "space_group": "P-43m", "property": "band gap's change with temperature", "method": {"name": "the non-adiabatic theory of Allen, Heine and Cardona, with r²SCAN's electrons and harmonic phonons from displaced atoms in a supercell, and a learned potential's thermal expansion", "program": "VASP 6.6.1, with our DFT code for the Born charges, the electronic permittivity and the expansion's effect on the gap; UPET 0.3.1 for the learned potentials; phonopy 4.13.0 to test the phonons; and our own scripts for the force constants, the longest polar waves, Fröhlich's estimate and the expansion", "known_error": "In our tests on tetrahedral group IV, III–V and II–VI semiconductors, 12 slopes near 300 K were typically 12% off measurement, mostly too gentle, and 15 zero-point shifts 40% off (most against the values in Miglio et al., arXiv:2011.12765), mostly too large in size, but other crystals may err far more: in LiH the method missed nearly all of the gap's measured fall from 0 to 300 K."}, "notes": ["Each shift, and each change of the cell, is from the static crystal, whose atoms are at rest. A band edge's shift is positive upward in energy. The edges' wave vectors are the ground state's, and a real or warm crystal may order its valleys otherwise. Excitons, spin–orbit coupling and the phonons' anharmonicity are left out.", "The thermal expansion is by the quasi-harmonic approximation to first order, in the learned potential PET-OMAD, on a structure that the potential relaxed and DFT didn't. Its strains are put on the cell that is given, and DFT gives their effect on the gap.", "Such potentials' expansions are typically 10 to 20% off measurement, and sometimes far more.", "The phonons were calculated in one supercell, of 64 atoms and with one wave vector for its electrons, and interpolated to a mesh of 16×16×16, with a correction for longer polar waves.", "A broadening of the levels by 20 meV leaves the polar phonons' part of the slope unsure by about 20%, and usually too steep.", "The interpolation has the atoms' dipoles but not their quadrupoles, which overstates the piezoelectric coupling to sound, and can steepen the gap's fall by a few hundredths of a meV/K.", "With Hg, spin–orbit coupling can change an edge and its shift.", "The vibrations are calculated without rVV10, in the cell that was relaxed with it.", "The real gap of some compounds of Hg widens with warming. If this is such a crystal, even the slope's sign may be wrong. After our tests, and with our DFT code, this method gave PbTe +0.03 meV/K in all and −0.08 at a fixed lattice, against a measured +0.3 to +0.5 (quoted in arXiv:1809.02643).", "Fröhlich's binding, αħω, is what the field of the polar phonons alone would give a carrier at its band edge, and is only for comparison. Its mass is the square of the mean of √m over directions and over the edge's bands, a polar phonon's energy from the edge.", "The gap at 300 K is the ground state's gap without spin–orbit coupling plus the shift, so it has that gap's error.", "The remaining notes are on the crystal's structure and ground state.", "Without spin–orbit coupling, a narrow gap in r²SCAN+rVV10 of a compound of Sb, Te, Hg or Tl can be too wide as well as too narrow."], "values": {"slope_at_300_K_meV_per_K": -0.22, "zero_point_shift_meV": -82, "shift_at_300_K_meV": -119, "change_from_0_to_300_K_meV": -37, "band_gap_at_300_K_in_r²SCAN+rVV10_eV": 0.91, "by_vibrations_at_a_fixed_lattice": {"slope_at_300_K_meV_per_K": -0.2, "zero_point_shift_meV": -74, "shift_at_300_K_meV": -110}, "by_thermal_expansion": {"slope_at_300_K_meV_per_K": -0.02, "zero_point_shift_meV": -9, "shift_at_300_K_meV": -10}, "valence_edge_at_a_fixed_lattice": {"at": "Γ", "slope_at_300_K_meV_per_K": 0.11, "zero_point_shift_meV": 44, "shift_at_300_K_meV": 64}, "conduction_edge_at_a_fixed_lattice": {"at": "Γ", "slope_at_300_K_meV_per_K": -0.09, "zero_point_shift_meV": -29, "shift_at_300_K_meV": -46}, "frohlich_coupling": {"hole": 1.5, "electron": 0.6}, "frohlich_binding_meV": {"hole": 40, "electron": 16}, "frohlich_mass_m_e": {"hole": 0.73, "electron": 0.12}, "mean_electronic_permittivity": 6.3, "mean_static_permittivity": 11.6, "mean_polar_phonon_meV": 27, "mean_phonon_meV": 21, "rms_displacement_along_one_axis_pm": {"S": {"0 K": 5.3, "300 K": 12.1}, "Cd": {"0 K": 4.7, "300 K": 13.6}, "Hg": {"0 K": 4.7, "300 K": 16.6}}, "volume_change_in_a_learned_potential_percent": {"0 K": 0.45, "300 K": 0.5}}, "structure": {"cell": {"a": 5.861}, "sites": [["Hg", "1a", 0, 0, 0], ["Cd", "3c", 0, 0.5, 0.5], ["S", "4e", 0.2518, 0.2518, 0.2518]], "relaxed_in": "r²SCAN+rVV10", "starting_structure": "a calculated one from the Alexandria database"}, "ground_state": {"method": "r²SCAN+rVV10", "program": "our DFT code", "energy_above_hull_meV_per_atom": 15, "band_gap_eV": 1.03, "band_gap_with_spin_orbit_eV": 1.03, "magnetic_order": "none"}, "notes_on_the_results": {"notes": ["A second learned potential, PET-MAD, gives its own expansion, likewise of a structure that it relaxed, which moves the gap by −8 meV at 0 K and −8 meV at 300 K, with a slope of −0.014 meV/K.", "Halving that mesh moves the shifts at 0 and 300 K by 17 and 7 meV, and the slope by 0.04 meV/K.", "In VASP's runs for the vibrations, the gap between the wave vectors of the ground state's edges is 1.07 eV before any shift."]}, "run_times": {"this_property": ["Our DFT code, r²SCAN single point (8 atoms, 108 k-points): 8 s on 4 vCPUs (AMD EPYC).", "Our DFT code, r²SCAN DFPT permittivity and Born charges with their ground state (8 atoms, 108 k-points, 500-point k-mesh for the density and further k-points of its own for the field's response): 65 s on 4 vCPUs (AMD EPYC).", "The learned potential PET-OMAD, relaxation, and quasi-harmonic phonons in supercells (8-atom unit cell): 66 s on 4 vCPUs (AMD EPYC).", "Our DFT code, r²SCAN+rVV10 single point, 4 runs (8 atoms, 256 k-points): 12 to 13 s each on 4 vCPUs (AMD EPYC), summing to 50 s.", "Our DFT code, r²SCAN+rVV10 single point with band energies, 4 runs (8 atoms, 54 k-points, bands at 26 k-points): 13 s each on 4 vCPUs (AMD EPYC), summing to 52 s.", "The learned potential PET-MAD, relaxation, and quasi-harmonic phonons in supercells (8-atom unit cell): 1.8 min on 4 vCPUs (AMD EPYC).", "Our DFT code, r²SCAN+rVV10 single point, 3 runs (8 atoms, 256 k-points): 8 to 9 s each on 4 vCPUs (AMD EPYC), summing to 25 s.", "Our DFT code, r²SCAN+rVV10 single point with band energies, 3 runs (8 atoms, 54 k-points, bands at 26 k-points): 9 to 10 s each on 4 vCPUs (AMD EPYC), summing to 28 s."]}}